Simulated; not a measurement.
{"formula": "ZrPtCuIn", "space_group": "F-43m", "property": "optical response and colour of a metal", "method": {"name": "r²SCAN", "program": "dft", "known_error": "In our tests on 21 metals, its reflectance near 633 nm missed the measured one by 4 percentage points in the median, but by 19 to 28 in copper, TiN and AuAl₂, and in an earlier test by 38 in VN."}, "notes": ["The spectrum is that of independent particles, without local fields or spin–orbit coupling. The free electrons' damping isn't calculated, but taken as 0.1 eV. The transitions between bands are smeared by 0.1 eV, and their lifetimes, which would smooth peaks and dips, are left out.", "A reflectance is a flat surface's at normal incidence, and the colour is that of its mirror reflection in daylight. They and ε are means over polarisations. The film is free-standing and has that mean ε, and the sunlight is AM1.5G. The sphere is far smaller than the wavelength, and a value for a range is a mean over photon energy. The dip is the lowest clear local minimum from 390 to 750 nm, and its place is only rough.", "r²SCAN puts the filled d bands of Cu too high, so any transitions from them begin too low, in a true metal by some tenths of an eV.", "The lowest plasmon is taken as the first energy at which ε₁ rises through zero with an ε₂ under 2, or under 5 if that zero is sharp. The strongest peak of energy loss can lie far higher. Over 8 eV ε₁ often grazes zero, so the plasmon can be many eV wide, and another zero could have counted. Its energy hasn't been tested against measurement."], "values": {"unscreened_plasma_energy_of_free_electrons_eV": 3.17, "lowest_plasmon_eV": 13.72, "interband_onset_eV": 0.73, "reflectance_percent": {"450 nm": 45, "550 nm": 44, "633 nm": 49, "650 nm": 53}, "permittivity_at_633_nm": {"ε1": 0.53, "ε2": 16}, "dip_in_reflectance": {"wavelength_nm": 420, "reflectance_percent": 43}, "interband_ε2": {"0.5 eV": 0.09, "0.75 eV": 1.7, "1 eV": 19, "1.25 eV": 41, "1.5 eV": 32, "2 eV": 15, "3 eV": 14, "5 eV": 15}, "colour_CIELAB": {"L*": 72, "a*": 3, "b*": 0, "C*": 3}, "sunlight_absorbed_by_an_opaque_piece_percent": 49, "daylight_through_a_10_nm_film_percent": 30, "absorption_of_a_small_sphere_in_water_um2_per_um3": {"400 to 700 nm": 13, "700 to 1350 nm": 3.4}, "mean_interband_ε2_from_800_to_2500_nm": 20}, "structure": {"cell": {"a": 6.509}, "sites": [["Zr", "4a", 0, 0, 0], ["Pt", "4c", 0.25, 0.25, 0.25], ["Cu", "4d", 0.75, 0.75, 0.75], ["In", "4b", 0.5, 0.5, 0.5]], "relaxed_in": "r²SCAN", "starting_structure": "a calculated one from the Open Quantum Materials Database"}, "ground_state": {"method": "r²SCAN", "program": "dft", "energy_above_hull_meV_per_atom": 35, "magnetic_order": "none"}, "notes_on_the_results": {"notes": ["The mean ε₁ first rises through zero at 0.54 eV, but with an ε₂ of 6.1 that is too damped to count as a plasmon. The lowest zero that is sharp, or has little loss, is the plasmon at 13.72 eV.", "Up to 8 eV, the mean ε₂ of the transitions between bands has local peaks of 40 at 1.3 eV, 16 at 4.8 eV and 12 at 5.9 eV. It first reaches 1 at 0.73 eV. A clear window, in which it stays under 1 just above the plasmon, is looked for only where the plasmon lies under 5 eV.", "Between 0.5 and 5 eV, a small sphere of it in water absorbs with its most prominent peak at 0.53 eV, where its cross-section for each volume is 8.2 μm² per μm³ and ε is −2.0 + 6.6i. By 5 eV that cross-section has risen further, to 36. The sphere's plasmon needs ε₁ near −3.5 and a small ε₂."]}, "run_times": {"this_property": ["r²SCAN single point with independent-particle optics (4 atoms, 1,024 k-points, 64 bands, k·p interpolation between the k-points): 33 s on 4 vCPUs (Intel Xeon)."]}}